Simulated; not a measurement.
{"formula": "Sr5W3O14", "space_group": "Cc", "property": "large polarons", "method": {"name": "r²SCAN, by Fröhlich's model and Feynman's solution of it, from the band masses, the Born charges and the vibrations at Γ", "program": "dft", "known_error": "In our tests on six simple semiconductors and halides, the electrons' coupling lay within 20% of the value that follows from measurements in five (listed by Devreese, arXiv:cond-mat/0004497) and was half of it in CuCl (whose measured phonon we took from memory), and holes, edges of d or f bands and compounds of Pb, Bi or Po weren't tested."}, "notes": ["Spin–orbit coupling is left out. Where an edge is made of the levels of W, other than s levels, it can change that carrier's mass severalfold, and the other values change with the mass.", "Masses are in electron masses, at the polar phonons' energy from each band edge, and α is the Fröhlich coupling. The model leaves out short-range forces, which can trap a carrier whatever its α.", "Here k is in the reciprocal vectors of the cell that is given.", "The remaining notes are on the crystal's structure and ground state.", "The crystal's structure is within 0.1 Å of space group Aea2.", "The gap in r²SCAN is typically 20 to 30% too narrow, by our tests."], "caution": "Some of these results are doubtful; see the notes after them.", "structure": {"cell": {"a": 10.821, "b": 10.727, "c": 10.876, "beta": 89.99}, "sites": [["Sr", "4a", 0, 0.0003, 0], ["Sr", "4a", -0.0001, 0.5004, 0.0533], ["Sr", "4a", 0.0041, 0.2516, 0.278], ["Sr", "4a", 0.2417, 0.2637, 0.5362], ["Sr", "4a", 0.241, 0.2364, 0.0174], ["W", "4a", 0.2428, 0.4916, 0.7743], ["W", "4a", 0.2428, 0.0086, 0.779], ["W", "4a", 0.484, 0.25, 0.2766], ["O", "4a", 0.0111, 0.2049, 0.6122], ["O", "4a", 0.011, 0.2952, 0.941], ["O", "4a", 0.1266, 0.1275, 0.8214], ["O", "4a", 0.1267, 0.3724, 0.7321], ["O", "4a", 0.1522, 0.431, 0.4026], ["O", "4a", 0.1528, 0.0682, 0.1505], ["O", "4a", 0.1703, 0.3878, 0.168], ["O", "4a", 0.1709, 0.1121, 0.3854], ["O", "4a", 0.336, 0.39, 0.8854], ["O", "4a", 0.3364, 0.1103, 0.6681], ["O", "4a", 0.3531, 0.4316, 0.6521], ["O", "4a", 0.3535, 0.0695, 0.9011], ["O", "4a", 0.3748, 0.1286, 0.2324], ["O", "4a", 0.3746, 0.3712, 0.3209]], "relaxed_in": "r²SCAN", "starting_structure": "a calculated one from the Materials Project"}, "values": {"electron_frohlich_coupling": null, "electron_polaron_binding_meV": null, "electron_polaron_mass_m_e": null, "hole_frohlich_coupling": null, "hole_polaron_binding_meV": null, "hole_polaron_mass_m_e": null, "mean_longitudinal_polar_phonon_meV": null}, "ground_state": {"method": "r²SCAN", "program": "dft", "energy_above_hull_meV_per_atom": 68, "magnetic_order": "none"}, "notes_on_the_results": {"notes": ["A polar vibration is so soft that the coupling depends on small errors in the forces. The lowest polar one lies at 4 cm⁻¹, and its kinetic energy is 86% Sr. Adding (2.5 meV)² to the square of each vibration's energy changes the coupling by more than our limit of 8%.", "ε∞ is 4.10 and ε₀ is too large to be sure of, and 1/ε∞ − 1/ε₀, as a mean over directions, is 0.238. The longitudinal polar modes that screen most lie between 3 and 101 meV. One mean stands for them only roughly. Of all this, only ε∞ counts as a value.", "Electrons, at Γ: the conductivity mass is 1.5, and α uses ⟨√m⟩² = 1.8. Summed over the polar modes, α is 8.02, and with a mean phonon of 33 meV the length √(ħ/2mω) is 7.9 Å. The polaron is bound by 325 meV, and its mass is 120. With the band's anisotropy, the coupling is taken to add to the polaron's mass as α = 9.40 would in a round band. By direction and band, the masses run from about 1.0 to 8.1 or more, so one mass stands for them only roughly. The polaron's binding and mass are unsure, since so strongly coupled a carrier may well trap itself and hop, which a large polaron's model doesn't describe. None of these numbers for the electrons counts as a value, since they rest on that soft vibration.", "Holes, at the zone-boundary point k = (1, 0, 0): the conductivity mass is 3.1, and α uses ⟨√m⟩² = 3.6. Summed over the polar modes, α is 11.29, and with a mean phonon of 34 meV the length √(ħ/2mω) is 5.6 Å. The polaron is bound by 549 meV, and its mass is 1100. With the band's anisotropy, the coupling is taken to add to the polaron's mass as α = 12.64 would in a round band. By direction and band, the masses run from about 1.8 to 14 or more, so one mass stands for them only roughly. The polaron's binding and mass are unsure, since so strongly coupled a carrier may well trap itself and hop, which a large polaron's model doesn't describe. None of these numbers for the holes counts as a value, since they rest on that soft vibration.", "The lowest vibration at Γ, at 4 cm⁻¹, is too near zero to tell whether the crystal would distort."]}, "run_times": {"this_property": ["r²SCAN DFPT Γ-point phonons, permittivity and Born charges with their ground state (44 atoms, 18 k-points, further k-points of its own for the field's response): 10 s on one H100 GPU.", "r²SCAN DFPT Γ-point phonons with their ground state (44 atoms, 72 k-points): 19 s on one H100 GPU.", "r²SCAN single point with band energies, 2 runs (44 atoms, 18 k-points, bands at 105 k-points): 78 s to 2.9 min each on 16 vCPUs.", "Together these used 67 vCPU-minutes and 29 s of an H100."]}}